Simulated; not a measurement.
{"formula": "(NH4)2HPO3·H2O", "space_group": "P2_1/c", "property": "spin–orbit splittings at the band edges", "method": {"name": "r²SCAN with spin–orbit coupling", "program": "dft", "known_error": "In our tests on 11 semiconductors with no atom heavier than tellurium, r²SCAN's split-off energies were typically 5% under the measured ones (in Carrier and Wei, arXiv:cond-mat/0403409), while its gaps are usually too narrow, and its spin splittings have had only one test against measurement (Sakano et al., arXiv:1205.3005)."}, "notes": ["The bands, and so the gap, were made self-consistent with spin–orbit coupling, with no atom moved.", "The crystal has an inversion, which with time reversal keeps every level twofold, so no band's spins are split.", "Coordinates of k are in the reciprocal axes of the conventional cell.", "The remaining notes are on the crystal's structure and ground state.", "In a crystal of molecules, the gap in r²SCAN+rVV10 was typically 35 to 45% narrower than by G₀W₀ in our tests."], "structure": {"cell": {"a": 6.231, "b": 8.081, "c": 12.545, "beta": 99.61}, "sites": [["N", "4e", 0.181, 0.1933, 0.351], ["N", "4e", 0.2244, 0.6836, 0.4035], ["H", "4e", 0.044, 0.1213, 0.3245], ["H", "4e", 0.0671, 0.7212, 0.4082], ["H", "4e", 0.1756, 0.199, 0.8058], ["H", "4e", 0.1898, 0.2187, 0.4329], ["H", "4e", 0.2207, 0.5957, 0.3433], ["H", "4e", 0.2402, 0.56, 0.0512], ["H", "4e", 0.2941, 0.6359, 0.4778], ["H", "4e", 0.3152, 0.0726, 0.0999], ["H", "4e", 0.3127, 0.1197, 0.3413], ["H", "4e", 0.3157, 0.7173, 0.8825], ["H", "4e", 0.3976, 0.5617, 0.6859], ["P", "4e", 0.2869, 0.0661, 0.6301], ["O", "4e", 0.1579, 0.0225, 0.7197], ["O", "4e", 0.207, 0.2276, 0.5734], ["O", "4e", 0.3652, 0.5426, 0.6078], ["O", "4e", 0.4676, 0.5633, 0.8317]], "relaxed_in": "r²SCAN+rVV10", "starting_structure": "a calculated one from the Materials Project"}, "values": {"r²SCAN_gap_without_the_coupling_eV": 6.12, "r²SCAN_gap_with_the_coupling_eV": 6.12, "valence_top_at": "near k = (0.33, 0, −0.17)", "conduction_bottom_at": "Γ", "valence_spin_splitting_meV": 0, "valence_spin_splitting_coefficient_α_eV_Å": 0, "conduction_spin_splitting_meV": 0, "conduction_spin_splitting_coefficient_α_eV_Å": 0}, "ground_state": {"method": "r²SCAN+rVV10", "program": "dft", "energy_above_hull_meV_per_atom": 16, "magnetic_order": "none"}, "notes_on_the_results": {"notes": ["Without the coupling, neither edge is a threefold level that lies clear of the other bands, so no split-off energy is given."]}, "run_times": {"this_property": ["r²SCAN single point, 2 runs (72 atoms): 9 s (16 k-points) and 11 s (72 k-points) on 16 vCPUs (AMD EPYC).", "r²SCAN single point with band energies, 2 runs (72 atoms, 16 k-points): 11 s (bands at 21 k-points) and 23 s (bands at 90 k-points) on 16 vCPUs (AMD EPYC).", "r²SCAN+SOC single point with band energies (72 atoms, 16 k-points, with a search for the band edges over many further k-points): 23 s on 16 vCPUs (AMD EPYC).", "Together these used 21 vCPU-minutes."]}}